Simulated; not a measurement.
{"formula": "CuCoZrS4", "space_group": "Imma", "property": "electronic permittivity and Born charges", "method": {"name": "HSE06 perturbation theory, with the ions held, on the structure from r²SCAN", "program": "dft", "known_error": "In our tests of HSE06 on 19 crystals without moments, the electronic permittivity was typically 2% from the measured one, and at worst 35% too low."}, "notes": ["The remaining notes are on the crystal's structure and ground state.", "r²SCAN puts Cu's and Ag's filled d levels too high, so such a compound's gap is typically 0.6 to 1.1 eV too narrow, and can close."], "caution": "Some of these results are doubtful; see the notes after them.", "structure": {"cell": {"a": 7.125, "b": 7.084, "c": 9.916}, "sites": [["Cu", "4e", 0, 0.25, 0.6193], ["Co", "4a", 0, 0, 0], ["Zr", "4c", 0.25, 0.25, 0.25], ["S", "8h", 0, -0.0029, 0.2359], ["S", "8i", 0.2181, 0.25, 0.9937]], "relaxed_in": "r²SCAN", "starting_structure": "a guess, made by putting other elements into a structure that a learned potential had relaxed, and scaling its cell"}, "values": {"electronic_permittivity": null, "refractive_index": null, "principal_refractive_indices": null, "birefringence": null, "reflectance_below_the_gap": null, "electronic_polarisability_Å3_per_formula_unit": null, "electronic_permittivity_tensor": null, "born_charges_e": null}, "ground_state": {"method": "r²SCAN", "program": "dft", "energy_above_hull_meV_per_atom": 71, "magnetic_order": "none"}, "notes_on_the_results": {"notes": ["The numbers that follow are only as calculated, and are too unsure to count as results. The response to a field didn't converge with the k-points of our usual mesh, and no finer one was run.", "Electronic permittivity ε∞, with the ions held: 9.82 along a, 10.53 along b and 9.38 along c, with a mean of 9.91. Well below the gap and above the vibrations, the mean gives a refractive index of 3.148, and the birefringence is 0.182.", "Born charges in e, as means over directions: Cu +0.68 (principal values +0.39, +0.69 and +0.94), Co +0.89 (principal values +0.31, +0.41 and +1.96), Zr +6.17 (principal values +3.83, +5.23 and +9.43), S1 −2.30 (principal values −3.01, −2.45 and −1.44), S2 −1.57 (principal values −2.17, −1.72 and −0.80).", "Where the gap without exact exchange is narrow or closed, as it is here, HSE06's electronic permittivity can be far off.", "The structure's stability wasn't tested in HSE06. In r²SCAN a vibration at Γ is imaginary, at 61i cm⁻¹."]}, "run_times": {"this_property": ["HSE06 single point (14 atoms, 3×3×3 k-mesh): 58 s on 16 vCPUs (Intel Xeon).", "HSE06 DFPT permittivity and Born charges with their ground state (14 atoms, 3×3×3 k-mesh): 25 min on 16 vCPUs (Intel Xeon).", "Together these used 6.8 vCPU-hours."]}}